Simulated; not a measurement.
{"formula": "BaSiF6", "space_group": "R-3m", "property": "point defect", "of": {"defect": "B on Si's site"}, "method": {"name": "r²SCAN supercell at one k-point, searched from several starting structures in PBEsol, corrected for its size, and set against HSE06's band edges", "program": "VASP 6.6.1, with our DFT code for the band edges and the permittivity, and pydefect 0.10.1 for the correction", "known_error": "Twenty-four acceptors' levels were 0.26 eV from measured ones on average, and mostly too deep; formation energies were 0.5 eV off for Schottky and Frenkel pairs, nearly all in halides, and a like calculation of neutral oxygen vacancies was 0.8 eV off."}, "notes": ["Charges from +1 to −1 were calculated, in a supercell of 64 atoms whose images lie 9.5 Å apart. There, at one mean-value k-point, away from Γ, VASP relaxed eleven defect structures with PBEsol, and then, with r²SCAN, the best at each charge that the defect held. A relaxation stops, often at its first step in the second functional, once it is predicted to gain under 4 meV more in the first or 8 meV in the second, and that gain is counted. One that runs out of steps may have up to 50 meV left. The size correction (after Kumagai and Oba) uses a static permittivity of 7.1 to 7.4 by axis.", "The remaining notes are on the crystal's structure and ground state.", "The gap of a halide in r²SCAN is typically 25 to 35% too narrow, by our tests."], "caution": "Some of these results are doubtful; see the notes after them.", "values": {"host_band_gap_eV": 10.16, "stable_charges": [1, 0, -1], "transition_levels": [{"charges": "+1/0", "above_valence_band_eV": 1.05, "below_conduction_band_eV": 9.12}, {"charges": "0/-1", "above_valence_band_eV": 2.49, "below_conduction_band_eV": 7.68}], "formation_energy_with_fermi_level_at_valence_band_top_eV": {"+1": 1.64, "0": 2.68, "-1": 5.17}, "formation_energy_with_fermi_level_in_mid_gap_eV": 0.09, "growth_for_these_energies": {"favours_the_defect": "most", "chemical_potentials_from_elements_at_0_K_eV": {"B": -9.68, "Si": -13.75}, "in_equilibrium_with": ["F₂ gas at 1000 K and 1 bar", "solid Ba(BF₄)F from our own calculations"]}, "unpaired_electrons": {"+1": 0, "0": 1, "-1": 0}, "capture_of_a_carrier": {"charge_before": 0, "captures": "electron", "zero_phonon_line_eV": 7.68, "relaxation_energy_eV": 1.78, "mean_phonon_energy_meV": 53, "huang_rhys_factor": 33.4, "classical_barrier_to_nonradiative_capture_eV": 4.9, "emission_peak_if_radiative_eV": 5.9, "emission_width_at_300_K_eV": 0.82}}, "structure": {"cell": {"a": 7.199, "c": 6.981}, "sites": [["Ba", "3a", 0, 0, 0], ["Si", "3b", 0, 0, 0.5], ["F", "18h", 0.1099, 0.8901, 0.643]], "relaxed_in": "r²SCAN", "starting_structure": "a measured one from the Crystallography Open Database"}, "ground_state": {"method": "r²SCAN", "program": "our DFT code", "energy_above_hull_meV_per_atom": 0, "magnetic_order": "none"}, "notes_on_the_results": {"notes": ["Aligned by the mean electrostatic potential, HSE06's valence-band top lies 1.15 eV below r²SCAN's, and its conduction-band bottom 0.25 eV above r²SCAN's, whose gap is 8.77 eV with the supercell's settings. Unless it is said below, a deep level stays put while those edges move, so its depth changes by that edge's shift.", "At a charge of −1, it has 4 F at 1.40 to 1.43 Å, where Si had 6 F at 1.69 Å (of which 2 F are now 2.73 Å away), and lies 0.6 Å off the site. At a charge of 0, with one unpaired electron and 78% of the atoms' spin on two F, it has 4 F at 1.41 Å, where Si had 6 F at 1.69 Å (of which 2 F are now 2.59 to 2.65 Å away), and lies 0.6 Å off the site, and one F atom has moved 1.0 Å towards the defect's site. At a charge of +1, it has 4 F at 1.34 to 1.83 Å, where Si had 6 F at 1.69 Å (of which 2 F are now 2.57 to 2.62 Å away), and lies 0.8 Å off the site, and one F atom has moved 1.9 Å off its site.", "At a charge of 0 the defect can capture an electron from the conduction-band bottom, which frees 7.68 eV. The atoms then move, by 4.4 amu^½ Å in mass-weighted distance, and give 1.78 eV to phonons, so the emission peaks at 5.90 eV. Of that relaxation, 0.70 eV is the correction for the cell's size, mostly for the ions' polarisation beyond it. The motion and its forces are only those within the cell. By the forces that set off that motion, the phonons' mean energy is 53 meV, and so the Huang–Rhys factor is 33. That makes the band 0.72 eV wide at half its height in the cold, and 0.82 eV at 300 K. The two states' parabolas cross 4.9 eV up, which is the classical barrier to capture without light. Any error in HSE06's gap passes into these energies. Stiff modes rule the phonons' mean energy, so the Huang–Rhys factor is a lower bound. The electron is taken from its band's edge, though by this method it first traps itself in this crystal, by 0.97 eV, which would lower the zero-phonon line by as much. In our tests in GaN, this method's emission peaks were 0.15 to 0.9 eV too low.", "F₂ is taken as no richer than at 1000 K and 1 bar, and all else is at 0 K. With the Fermi level less than 4.99 eV below the conduction-band bottom its energy is below zero, so it would form until it had pushed the Fermi level back.", "The level (+1/0) lies inside r²SCAN's own valence band, and would leave the gap if it moved with that edge to HSE06's. By this method, the last hole at a charge of +1 is bound hardly more deeply, if at all, than one that traps itself in the perfect crystal, which gains 1.35 eV with its self-interaction avoided. So it may belong or pass to the host, and that charge may not be stable. This B has no valence electron left to give once the defect's charge is −1, so at +1 the further holes are on the host's atoms. Only the nearest neighbours are listed, so longer bonds may be left out. HSE06 often makes so wide a gap too narrow, by a few tenths of an eV or, in the widest, by over 2 eV, so levels may lie further from one edge or both than is given, and one just inside the true gap may be missed. The edges' error also passes into the formation energies of charged states, and of those with a shallow or localised carrier."]}, "run_times": {"this_property": ["Our DFT code, r²SCAN single point (8 atoms, 100 k-points): 5 s on 4 vCPUs (AMD EPYC).", "Our DFT code, HSE06 single point (8 atoms, 54 k-points): 10 s on 16 vCPUs (AMD EPYC).", "Our DFT code, r²SCAN single point with band energies (8 atoms, 160 k-points, bands at 4 k-points): 6 s on 4 vCPUs (AMD EPYC).", "Our DFT code, r²SCAN DFPT Γ-point phonons, permittivity and Born charges with their ground state (8 atoms, 100 k-points, further k-points of its own for the field's response): 11 s on 16 vCPUs (AMD EPYC).", "pydefect, finite-size charge corrections, 11 runs: 2 to 3 s each on 4 vCPUs (AMD EPYC), summing to 24 s.", "Its runs, timed or not, include those on the perfect crystal, and any on an element, but not those behind its hull of competing phases."]}}